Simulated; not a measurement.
{"formula": "Bi12GeO20", "space_group": "I23", "property": "relaxed structure and ground state", "method": {"name": "SCAN", "program": "VASP 6.6.1", "in_general": "The crystal is relaxed with density functional theory in VASP, a plane-wave PAW code, using SCAN, a meta-GGA functional, with spin. DFT starts from a learned potential's guess (PET-MAD or PET-OMat) where that lies near the starting structure, and from the starting structure too where the guess goes far. A few collinear magnetic orders are tried wherever a moment survives, and the relaxation keeps the starting symmetry unless such an order lowers it. All this is at 0 K, for perfectly ordered crystals, without zero-point energy, spin–orbit coupling, a Hubbard U or long-range dispersion forces. VASP gives the energies, forces and stresses, and our own optimiser moves the atoms and the cell, with the stress corrected for the finite cutoff.", "caveats": ["Spin–orbit coupling, which is left out, may narrow this gap. In our tests on 266 insulators with bismuth, pooled over methods from PBE and r²SCAN to hybrids and G₀W₀, it took 0.45 eV off the gap in the median, and up to 1.7."]}, "structure": {"cell": {"a": 10.158}, "sites": [["Bi", "24f", 0.0159, 0.1751, 0.6809], ["Ge", "2a", 0, 0, 0], ["O", "8c", 0.1008, 0.1008, 0.1008], ["O", "8c", 0.3049, 0.3049, 0.3049], ["O", "24f", 0.0123, 0.3665, 0.2502]], "relaxed_in": "SCAN", "starting_structure": "a measured one from the Crystallography Open Database", "before_relaxation": {"space_group": "I23", "cell": {"a": 10.145}, "sites": [["Bi", "24f", 0.0157, 0.1759, 0.6816], ["Ge", "2a", 0, 0, 0], ["O", "8c", 0.0977, 0.0977, 0.0977], ["O", "8c", 0.3019, 0.3019, 0.3019], ["O", "24f", 0.0145, 0.3655, 0.2477]]}}, "values": {"volume_Å3_per_atom": 15.88, "density_g_per_cm3": 9.19, "formation_energy_eV_per_atom": -1.222, "band_gap_eV": 2.67, "least_direct_gap_eV": 3.03, "magnetic_order": "none"}, "measured": ["Measured at an unlisted temperature: a = 10.145 Å (Abrahams et al., Journal of Chemical Physics 47, 4034, 1967; COD 1534137). The relaxed volume is 0.4% larger. In the measured cell, the relaxed fractional coordinates put every atom within 0.06 Å of its measured place."], "notes_on_the_results": {"notes": ["Relaxed Bi₁₂GeO₂₀: space group I23, 33 atoms in the primitive cell, 15.88 Å³ per atom, 9.19 g/cm³", "Neighbours: Bi has 5 O (3 at 2.09 to 2.22 and 2 at 2.59 to 2.63 Å) [1 more O at 3.09 Å]. Ge has 4 O at 1.77 Å [GeO₄ tetrahedron]. O1 has 1 Ge at 1.77 Å and 3 Bi at 2.63 Å. O2 has 3 Bi at 2.22 Å. O3 has 3 Bi (1 at 2.09, 1 at 2.22 and 1 at 2.59 Å, the nearest two 119° apart). The shortest Bi–Bi distance is 3.57 Å and Bi–Ge 3.70 Å.", "Formation energy: −1.222 eV per atom, from rhombohedral Bi (space group R-3m), Ge (space group Fd-3m) and O₂ molecules.", "Magnetism: no moments survive from a start with parallel spins.", "Band gap (SCAN): 2.67 eV, indirect, from Γ to H. The least direct gap is 3.03 eV, at a point near k = (0.6, 0, 0). Spin–orbit coupling, which is left out, may narrow this gap. In our tests on 266 insulators with bismuth, pooled over methods from PBE and r²SCAN to hybrids and G₀W₀, it took 0.45 eV off the gap in the median, and up to 1.7. Here k is in the reciprocal axes of the conventional cell."]}, "run_times": {"this_calculation": ["VASP, SCAN single point (33 atoms, 2×2×2 k-mesh, spin-polarised, light settings): 9.1 min on 16 vCPUs (AMD EPYC).", "The learned potential PET-OMat, finite-difference Hessian to precondition DFT's relaxation, 2 runs (33 atoms): 9 to 10 s each on 4 vCPUs.", "VASP, SCAN relaxation, 2 runs (33 atoms): 22 min (2×2×2 k-mesh, 4 steps) and 24 min (4×4×4 k-mesh, 3 steps) on 16 vCPUs (Intel Xeon).", "VASP, SCAN single point with band energies (33 atoms, 3×3×3 k-mesh, bands at 62 k-points): 36 min on 16 vCPUs (Intel Xeon).", "Together these used 24 vCPU-hours."]}}